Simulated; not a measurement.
{"film": "amorphous In–Ga–Zn oxide (In:Ga:Zn = 3:1:1)", "defect": "one F in place of an O", "series": "F atoms in place of O in amorphous In–Ga–Zn oxide (In:Ga:Zn = 3:1:1), from site to site", "method": "Plane-wave PAW DFT in our DFT code, at the one k-point (¼, ¼, ¼) and at the film's own fixed lattice. r²SCAN found the structures, with the middle of a smooth cutoff at 330 eV in the searches and then at 540 eV. HSE06, DD-PBE0 and HISS are single points at those structures, at 510 eV. DD-PBE0 has 1/ε∞ = 0.26 of exact exchange, by the film's calculated ε∞, and HISS is a double range-separated hybrid. An even number of electrons was relaxed without spin, and then tested for a lower magnetic state in r²SCAN, but not in the hybrids. \"HSE06, relaxed\" is no single point, but has each structure converged again in HSE06. At each charge DFT relaxed starting structures about the site. Where a first round of those gave a form of the wanted sort, with an even number of electrons, a learned potential proposed more. The lowest form of that sort was taken, which needn't be the lowest in the cell. Where hops were searched, it then settled, step by step, into any lower minimum that it reaches with its charge kept, either over less than 0.2 eV or, if that minimum is no hop away, by a way no higher than its lowest hop. The film wasn't annealed about it. At +1 it's the ion F⁻ at the chosen O's site, or within 2.5 Å of it. At −1, r²SCAN searched for a form that traps two further electrons on metals, of which one lies within 4.2 Å of that site or of the ion. Where there is none, or the level (+1/−1) lies over the conduction edge, it's a shallow donor as far as this search shows, and any such trap is at most metastable. Its starts had the ion at or beside its site, so that form and level are for an ion that has had no time to diffuse away. Parting into a neutral vacancy and a distant ion is often lower, and is estimated apart, where both were calculated. That adds the vacancy's formation energy to that of the added ion that is its cell's lowest in r²SCAN, with no interaction or barrier. Charge 0 wasn't searched, since all three traps of one electron that we tested gave it to the band in a larger cell. A formation energy has the Fermi level at the same method's conduction edge, counts F from ½F₂ and O from ½O₂ at rest, and has Kumagai and Oba's correction for a charge's images. A level (q/q′) is the Fermi level at which those charges' lowest forms tie. Unless they say otherwise, levels are counted from the same method's conduction edge in the perfect cell, with its atoms at rest, so a positive one is in the band. The valence edge is that cell's highest filled level, and a level under it means that the holes would rather be in the band. Two charges' forms may lie at different places, and what is calculated from both then includes the energy of that move. The edges are from a 2×2×2 mesh through Γ. Electrons that spread over more than a quarter of the atoms are the band's, and give no value. Atoms' charges and spins, lengths and harmonic wavenumbers are r²SCAN's, the last with all but the defect's own atoms held. A free energy adds the ideal gases, those atoms' modes and an O₂'s spin states, less the chosen O's three modes for each O of the film that those atoms include or replace, and no other change in the film's vibrations or edges. To see whether the glass itself had relaxed, each of r²SCAN's forms was undone and relaxed, which can miss a gain. A form one hop away wasn't, and may include one. It's the end of a hop that was recorded, and others may end lower. In, Ga and Zn count as bonded to O, F or N within 2.65, 2.35 and 2.5 Å, and to Cl within 0.35 more. Two anions are bonded within 2.1 Å, or 2.3 with Cl. A metal's count of O leaves out an added O₂. Its bond to O is broken or made if it passes that length by 0.15 Å on both sides. Coordinates are in Å from the middle of the defect's anions, or from the O that has most of a lone hole, as are a form's distances to the chosen site and to other forms. The film's change leaves out any atom that is added or taken out, with its bonds.", "film's_making": "The film is modelled by 8 cubic, periodic and stoichiometric cells of 168 atoms, with no surface and no hydrogen of their own. A learned potential cooled each from a melt, at 10 K/ps from 1,900 to 700 K, at no pressure. r²SCAN relaxed the cells to zero pressure, though a cube keeps a shear stress of about 1 GPa, and aged them: it put a vacancy (neutral, and +2) or a proton at each O, or a hydride beside each metal atom, relaxed, undid that and relaxed again, and kept any form that was over 0.04 eV lower with no O–O or metal–metal bond. A wider search can still find lower ones. A sputtered or ALD film isn't made so, and its structure may differ.", "known_errors": "At 30 sites of ten such defects in three compositions, r²SCAN's search was repeated with up to twice the starts and other random shakes. Of their 55 forms, 51 kept their energy within 0.05 eV. The other four differed by 0.3 to 0.5 eV (20 to 35% of r²SCAN's mean gap), two each way, so a search can miss a lower form. The two that fell were among the five traps beside F or Cl, so the level (+1/−1) may well be too high, there by 0.15 eV. In cells four times as large, relaxed again in r²SCAN at the lower cutoff and with no new search, 55 formation energies moved by 0.13 eV, and 39 levels by 0.12 (root mean squares; both about 9% of that gap). Those of charged added O, of two holes and of two trapped electrons moved by up to 0.5. At the same structures, 16 r²SCAN levels differed in VASP by 0.04 eV, and 47 formation energies by 0.08 (root mean squares; 3 and 6% of that gap). From each method's conduction edge, 27 two-electron levels of added O, and of N, F or Cl in an O's place, lay on average 0.60 eV higher in r²SCAN than in the RPA with G₀W₀'s edge, and 0.42 higher in HSE06 (20 and 14% of G₀W₀'s gap). DD-PBE0's and HISS's differed from the RPA's by 2 and 4% of it (root mean squares).", "lab_check": "No energy or level of this defect in an amorphous film was compared with a measurement, so those and their trends with composition are unchecked. In crystals, the enthalpies of making ZnF₂ and GaF₃ from their metals' oxides and F₂, with O₂ given off, were compared with measured ones, at 298 K and with r²SCAN's harmonic modes. HSE06's were 2.5% off (0.05 eV for each F; a root mean square), within our bar of 0.2 eV, r²SCAN's and DD-PBE0's 3%, and HISS's 6%. In crystalline In₂O₃ and ZnO, r²SCAN's search found no form that traps further electrons. That agrees with measured films of In₂O₃ and (Mg,Zn)O, in which F is a shallow donor, though most of their F gives no carrier. HSE06's gap of amorphous InGaZnO₄ is 21% under measured ones, and DD-PBE0's and HISS's are 8 to 9% over.", "cell": {"atoms": "In42 Ga14 Zn14 O98", "side_Å": 13.01, "film's_density_g/cm³": 6.27}, "site": "cell 1, site 95 (In2Zn), an O that was chosen at random, apart from its cell's others", "that_O_in_the_perfect_film": {"its_metals_(and_how_many_O_each_has)": "Zn at 1.91 Å (4 O), In at 2.02 Å (6 O), In at 2.03 Å (6 O)", "Bader_charge_e": -1.26, "electron's_potential_energy_over_the_mean_at_O_eV": 0.26, "atoms_within_3.5_Å_of_it_xyz": "O 0.00 0.00 0.00; Zn -0.15 0.74 -1.76; In -0.91 -1.77 -0.32; In -0.54 1.00 1.68; O 1.32 -2.31 0.04; O 1.26 2.47 0.86; O 1.37 -0.35 -2.55; O -1.44 -0.63 -2.45; O -2.12 2.08 0.66; O 1.01 0.02 2.93; O -3.00 -1.11 0.11; O -0.31 2.65 -1.85; In 2.15 -1.49 1.98; In 2.78 -1.22 -1.28; Zn 2.91 1.40 0.71; O -1.80 -0.52 2.79; Zn -3.35 0.75 -0.10; O 3.36 -0.45 0.51"}, "cell's_gap_eV": {"r²SCAN": 1.2, "HSE06": 2.21, "DD-PBE0": 3.0, "HISS": 3.12, "HSE06, relaxed": 2.32}, "calculated_static_permittivity_in_the_correction": 13.9, "charges": [{"charge": "+1", "starting_structures": "26, of which 1 went to another place or bonding", "it_is": "a fluoride ion", "its_anions": [{"atom": "F", "its_metals_(and_how_many_O_each_has)": "Zn at 2.07 Å (3 O), In at 2.11 Å (5 O), In at 2.12 Å (5 O)", "Bader_charge_e": -0.78}], "from_the_chosen_site_Å": 0.11, "film's_change": {"furthest_move": "O by 0.84 Å", "move_over_0.5_Å": "1 O", "bonds_broken": "1 Ga–O", "bonds_made": "1 In–O"}, "atoms_within_3.5_Å_xyz": "F 0.00 0.00 0.00; Zn -0.24 0.74 -1.92; In -0.87 -1.90 -0.35; In -0.45 1.04 1.79; O 1.28 -2.33 0.00; O 1.39 -0.23 -2.41; O -1.34 -0.77 -2.36; O 1.28 2.34 0.96; O -1.97 2.01 0.71; O -2.87 -1.16 0.15; O 1.06 -0.04 2.92; O -0.24 2.61 -1.79; Zn -3.25 0.70 -0.02; O -1.73 -0.52 2.79; Zn 3.02 1.31 0.72; In 2.25 -1.54 2.00; O 3.36 -0.57 0.45; In 2.85 -1.38 -1.39", "its_own_atoms'_wavenumbers_cm⁻¹": [448, 326, 221], "formation_energy_eV": {"r²SCAN": -1.34, "HSE06": -1.1, "DD-PBE0": -0.77, "HISS": -0.78, "HSE06, relaxed": -1.07}, "of_which_the_images'_correction_in_r²SCAN_eV": 0.11, "to_add_for_a_free_energy_eV": {"against": "1 bar of F₂ and 0.2 bar of O₂", "100 °C": -0.06, "250 °C": -0.08, "400 °C": -0.11}}, {"charge": "−1", "starting_structures": "40, of which 29 shared their charge with a band, or had no bond to hold it", "it_is": "a fluoride ion, with two electrons trapped near it", "its_anions": [{"atom": "F", "its_metals_(and_how_many_O_each_has)": "Zn at 1.98 Å (3 O), In at 2.22 Å (4 O)", "Bader_charge_e": -0.81}], "trapped_electrons": {"of_the_highest_filled_level": "In with 4 O has 21% (and gains 0.58 e), In with 5 O has 15% (and gains 0.45 e)", "closest_of_those_metals": "In–In at 2.86 Å, against 3.44 in the perfect film"}, "from_the_chosen_site_Å": 2.62, "film's_change": {"furthest_move": "O by 2.17 Å", "move_over_0.5_Å": "5 O and 2 Zn", "bonds_broken": "2 In–O, 2 Ga–O and 2 Zn–O", "bonds_made": "2 In–O, 1 Ga–O and 1 Zn–O"}, "atoms_within_3.5_Å_xyz": "F 0.00 0.00 0.00; Zn 0.87 1.65 -0.66; In 0.73 -0.74 1.96; Zn 1.90 -0.75 -1.48; Ga -1.79 0.11 -1.86; O -0.40 1.50 -2.09; O 2.64 0.63 -0.39; O 0.25 -2.56 1.02; O -1.05 -1.57 -2.09; O -1.73 -0.19 2.23; Ga -0.52 -2.78 -0.71; Zn -1.90 1.67 1.91; O 1.24 -2.59 -1.55; O -3.26 0.02 -0.67; O -1.92 2.90 0.32", "its_own_atoms'_wavenumbers_cm⁻¹": [395, 262, 139], "trapped_electrons'_Kohn–Sham_level_from_the_conduction_edge_eV": {"r²SCAN": -0.29, "HSE06": -0.83, "DD-PBE0": -1.55, "HISS": -1.32, "HSE06, relaxed": -0.93}, "formation_energy_eV": {"r²SCAN": 1.25, "HSE06": 1.21, "DD-PBE0": 0.9, "HISS": 1.21, "HSE06, relaxed": 1.19}, "of_which_the_images'_correction_in_r²SCAN_eV": 0.07, "to_add_for_a_free_energy_eV": {"against": "1 bar of F₂ and 0.2 bar of O₂"}}], "between_the_charges'_forms_in_r²SCAN_Å": {"+1 and −1": 2.5}, "levels_from_the_conduction_edge_eV": {"(+1/−1)": {"r²SCAN": 1.29, "HSE06": 1.16, "DD-PBE0": 0.83, "HISS": 1.0, "HSE06, relaxed": 1.13}}, "stablest_of_these_charges_at_the_conduction_edge,_before_any_hop": {"r²SCAN": "+1", "HSE06": "+1", "DD-PBE0": "+1", "HISS": "+1", "HSE06, relaxed": "+1"}, "those_methods_agree_on_it": true, "formation_energy_of_this_site's_bare_vacancy,_before_any_settling_elsewhere,_by_charge_eV": {"0": {"r²SCAN": 2.85, "HSE06": 2.68, "DD-PBE0": 2.73, "HISS": 3.17, "HSE06, relaxed": 2.66}}, "energy_of_filling_it_from_½F₂,_with_electrons_at_the_conduction_edge_eV": {"from charge 0 to +1": {"r²SCAN": -4.19, "HSE06": -3.78, "DD-PBE0": -3.5, "HISS": -3.95, "HSE06, relaxed": -3.72}}, "if_it_parts_into_that_vacancy_and_a_distant_ion": {"added_ions_compared_in_this_cell": 2, "formation_energy_of_the_lowest_at_−1_eV": {"r²SCAN": -3.09, "HSE06": -3.11, "DD-PBE0": -3.49, "HISS": -3.92, "HSE06, relaxed": -3.13}, "its_sum_with_the_neutral_vacancy's_eV": {"r²SCAN": -0.24, "HSE06": -0.43, "DD-PBE0": -0.76, "HISS": -0.75, "HSE06, relaxed": -0.47}, "that_sum_over_the_searched_form_at_−1_eV": {"r²SCAN": -1.49, "HSE06": -1.64, "DD-PBE0": -1.66, "HISS": -1.96, "HSE06, relaxed": -1.66}, "level_(+1/−1)_with_that_sum,_from_the_conduction_edge_eV": {"r²SCAN": 0.55, "HSE06": 0.33, "DD-PBE0": 0.01, "HISS": 0.02, "HSE06, relaxed": 0.3}, "note": "The bare vacancy is shallow in r²SCAN, so the band may take its electrons."}, "notes": ["At charge −1 the ion lies 2.6 Å from its site, so that form may be better seen as an added ion near a neutral vacancy.", "At charge −1, in r²SCAN, the highest filled level lies over the conduction edge or within 0.3 eV of it, so in a larger cell the band may take its electrons.", "At charge −1, the film doesn't go back once the defect is undone, but in r²SCAN stays 0.27 eV over where it began.", "In r²SCAN, HSE06, DD-PBE0, HISS and relaxed HSE06 it's a shallow donor here, unless the ion can leave its site behind, and this form at −1 is at most metastable."], "note_on_the_runs": "A run of rough relaxations has up to four, with the time of all and the steps of the longest.", "run_times": ["rough r²SCAN relaxations of a search, in our DFT code, 28 runs (168 atoms): 86 to 1,659 s each on 4 vCPUs (AMD EPYC, Intel Xeon).", "relaxations with a learned potential, and not DFT (168 atoms): 3 s on one shared H100.", "r²SCAN relaxation and single point, in our DFT code, 4 runs (168 atoms): 175 to 560 s each on 8 vCPUs (AMD EPYC, Intel Xeon).", "single points in HSE06, DD-PBE0, HISS, with the search for lower states, in our DFT code, 2 runs (168 atoms): 43 to 52 s each on one H100.", "HSE06 relaxation and single point, in our DFT code, 2 runs (168 atoms): 25 s each on one H100.", "r²SCAN force constants by finite differences, in our DFT code, 3 runs (168 atoms): 251 to 590 s each on 8 vCPUs (AMD EPYC, Intel Xeon).", "the molecule F₂ in each method, with its modes, in our DFT code (2 atoms): 148 s on 8 vCPUs (AMD EPYC).", "the molecule O₂ in each method, in our DFT code (2 atoms): 46 s on one H200.", "rough r²SCAN relaxations of a search, in our DFT code (168 atoms): 60 s on 8 vCPUs (AMD EPYC).", "r²SCAN relaxation and single point, in our DFT code (168 atoms): 18 s on one H200.", "single points in HSE06, DD-PBE0, HISS, with the search for lower states, in our DFT code (168 atoms): 39 s on one H200.", "HSE06 relaxation and single point, in our DFT code (168 atoms): 21 s on one H200.", "single points in r²SCAN, HSE06, DD-PBE0, HISS, with the search for lower states, in our DFT code (168 atoms): 128 s on one H200.", "single points in HSE06, with the search for lower states, in our DFT code (168 atoms): 41 s on one H200."]}